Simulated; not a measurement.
{"formula": "VCo2Ni", "space_group": "R-3m", "property": "plasma frequency and Fermi velocity", "method": {"name": "r²SCAN", "program": "The DFT code and BoltzTraP2 26.3.1", "known_error": "In our tests on 28 metals, its plasma frequencies missed the measured ones by 13% in the median and were mostly too high, most of all in the magnets Fe and FeSn, at 1.7 and 2.6 times the measured."}, "notes": ["BoltzTraP2 interpolated the bands from 512 irreducible k-points. The sums over the Fermi surface are at 300 K, without spin–orbit coupling. The plasma frequency is Drude's, unscreened. All electrons are taken to have one mean free path λ, which isn't calculated. Correlations that make electrons heavier are left out.", "These are the figures of the magnetic order that is given, and can change much with that order.", "The remaining notes are on the crystal's structure and ground state.", "r²SCAN puts the magnetic metals Cr, Fe and Co too low in energy beside many of their compounds, so one that has been made can seem unstable, most of all where that element is among its competing phases.", "r²SCAN can give a metal moments that are too large, or that the real one lacks, and can choose the wrong order."], "values": {"plasma_frequency_eV": 2.64, "rms_fermi_velocity_1e5_m_per_s": 2.13, "resistivity_times_mean_free_path_1e-16_ohm_m2": 19.1, "lowest_plasma_frequency_eV": 2.59, "highest_plasma_frequency_eV": 2.66, "resistivity_times_mean_free_path_along_best_axis_1e-16_ohm_m2": 18.4, "resistivity_times_mean_free_path_along_worst_axis_1e-16_ohm_m2": 19.5, "spin_polarisation_of_current_percent": -10}, "structure": {"cell": {"a": 4.981, "c": 18.209}, "sites": [["V", "3a", 0, 0, 0], ["V", "6c", 0, 0, 0.2159], ["Co", "18h", 0.1628, 0.8372, 0.5559], ["Ni", "9e", 0.5, 0, 0]], "relaxed_in": "r²SCAN", "starting_structure": "a calculated one from the Materials Project"}, "ground_state": {"method": "r²SCAN", "program": "dft", "energy_above_hull_meV_per_atom": 14, "magnetic_order": "ferrimagnetic"}, "notes_on_the_results": {"notes": ["The plasma frequency is 2.66 eV in the ab plane and 2.59 along c, with a root mean square of 2.64.", "The resistivity times λ is 19.5 × 10⁻¹⁶ Ω m² in the ab plane and 18.4 along c, with a harmonic mean of 19.1.", "The mean plasma frequency is 1.77 eV for the majority spin and 1.96 eV for the minority spin, which add in squares. In these sums the two spins have 0.22 and 0.42 states per eV and atom, with root-mean-square velocities of 2.46 and 1.94 × 10⁵ m/s. With one relaxation time, the current's spin polarisation is 10%, in favour of the minority spin."]}, "run_times": {"this_property": ["r²SCAN single point with band energies, 6 runs (12 atoms, 700 k-points, spin-polarised): from 19 s (bands at 72 k-points) to 36 s (bands at 320 k-points) on 16 vCPUs (AMD EPYC), summing to 2.6 min.", "BoltzTraP2, band interpolation and Boltzmann transport, 3 runs (12 atoms): from 7 s (16 bands, 72 irreducible k-points) to 8 s (17 bands, 512 irreducible k-points) on 4 vCPUs (AMD EPYC), summing to 22 s.", "Together these used 43 vCPU-minutes."]}}